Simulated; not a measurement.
{"formula": "Ag3Zn2Ga3", "space_group": "P-1", "property": "optical response and colour of a metal", "method": {"name": "r²SCAN", "program": "dft", "known_error": "In our tests on 21 metals, its reflectance near 633 nm missed the measured one by 4 percentage points in the median, but by 19 to 28 in copper, TiN and AuAl₂, and in an earlier test by 38 in VN."}, "notes": ["The spectrum is that of independent particles, without local fields or spin–orbit coupling. The free electrons' damping isn't calculated, but taken as 0.1 eV. The transitions between bands are smeared by 0.1 eV, and their lifetimes, which would smooth peaks and dips, are left out.", "A reflectance is a flat surface's at normal incidence, and the colour is that of its mirror reflection in daylight. They and ε are means over polarisations. The film is free-standing and has that mean ε, and the sunlight is AM1.5G. The sphere is far smaller than the wavelength, and a value for a range is a mean over photon energy.", "r²SCAN puts the filled d bands of Ag too high, so any transitions from them begin too low, in a true metal by some tenths of an eV.", "The lowest plasmon is taken as the first energy at which ε₁ rises through zero with an ε₂ under 2, or under 5 if that zero is sharp. The strongest peak of energy loss can lie far higher. Over 8 eV ε₁ often grazes zero, so the plasmon can be many eV wide, and another zero could have counted. Its energy hasn't been tested against measurement."], "values": {"unscreened_plasma_energy_of_free_electrons_eV": 7.8, "least_unscreened_plasma_energy_over_polarisations_eV": 7.06, "polarisation_of_plasmon_and_onset": "in the direction in which the crystal conducts best", "lowest_plasmon_eV": 12.08, "interband_onset_eV": null, "reflectance_percent": {"450 nm": 72, "550 nm": 74, "633 nm": 75, "650 nm": 76}, "permittivity_at_633_nm": {"ε1": -21, "ε2": 22}, "interband_ε2": {"0.5 eV": 85, "0.75 eV": 53, "1 eV": 37, "1.25 eV": 32, "1.5 eV": 29, "2 eV": 20, "3 eV": 11, "5 eV": 3.2}, "plasmonic_quality_−ε1/ε2_at_633_nm": 0.96, "colour_CIELAB": {"L*": 89, "a*": 0, "b*": 2, "C*": 2}, "sunlight_absorbed_by_an_opaque_piece_percent": 22, "daylight_through_a_10_nm_film_percent": 19, "width_of_hyperbolic_range_eV": 0.0, "absorption_of_a_small_sphere_in_water_um2_per_um3": {"400 to 700 nm": 11, "700 to 1350 nm": 2.5}, "mean_interband_ε2_from_800_to_2500_nm": 44}, "structure": {"cell": {"a": 4.007, "b": 4.148, "c": 8.472, "alpha": 95.22, "beta": 106, "gamma": 96.37}, "sites": [["Ag", "1a", 0, 0, 0], ["Ag", "2i", 0.3721, 0.8435, 0.7341], ["Zn", "2i", 0.2471, 0.2599, 0.5039], ["Ga", "1e", 0.5, 0.5, 0], ["Ga", "2i", 0.129, 0.651, 0.2622]], "relaxed_in": "r²SCAN", "starting_structure": "a calculated one from the Alexandria database"}, "ground_state": {"method": "r²SCAN", "program": "dft", "energy_above_hull_meV_per_atom": 85, "magnetic_order": "none"}, "notes_on_the_results": {"notes": ["The free electrons' plasma energy is 7.80 eV (8.5 at 23° from a, 7.8 at 20° from b and 7.1 at 23° from c). The plasmon is given for light polarised in the direction in which the crystal conducts best. With the transitions between bands, the lowest plasmon lies at 12.08 eV, where that polarisation's ε₁ rises through zero and ε₂, with the free electrons' part, is 1.1.", "For light polarised in the direction in which the crystal conducts best, the ε₂ of the transitions between bands is already over 1 at 0.3 eV, the lowest energy that is looked at, so no onset is given. A clear window, in which it stays under 1 just above the plasmon, is looked for only where the plasmon lies under 5 eV.", "At 633 nm, by axis, ε is −26 + 20i at 13° from a, −23 + 25i at 33° from c and −13 + 20i at 30° from b. Depending on the polarisation, the reflectance runs from 68 to 81%, a contrast of 13 points.", "The absorption of a small sphere of it in water has no strong, clear peak between 0.5 and 5 eV, but rises to 158 μm² per μm³ by 5 eV. The sphere's plasmon needs ε₁ near −3.5 and a small ε₂."]}, "run_times": {"this_property": ["r²SCAN single point with independent-particle optics (8 atoms, 504 k-points, 252-point k-mesh for the optics, 104 bands, k·p interpolation between the k-points): 35 s on 16 vCPUs (AMD EPYC)."]}}